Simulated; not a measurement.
{"formula": "CoSb3", "space_group": "Im-3", "property": "the elastic constants, and the bulk, shear and Young's moduli", "method": {"name": "small strains, starting from the crystal as relaxed in PBE", "program": "our DFT code", "run_in": "PBE", "as_run": ["Our DFT code strained the relaxed crystal, in PBE."], "in_general": "The cell is strained slightly along each independent direction, its atoms are relaxed, and the elastic constants are read from the stresses, in the ground state's own method and magnetic order. The moduli are Hill's means for a dense polycrystal at 0 K. They say how a perfect crystal gives at first, and nothing of when it yields or breaks. Our DFT code, VASP or ABINIT gives the forces and stresses, and our own scripts fit the constants to them. Outside our DFT code they also relax the atoms, and they correct VASP's stress for its cutoff."}, "notes": ["Our DFT code strained the relaxed crystal, in PBE."], "values": {"bulk_modulus_in_GPa": 85, "shear_modulus_in_GPa": 58, "Young's_modulus_in_GPa": 141}, "structure": {"cell": {"a": 9.117}, "sites": [["Co", "8c", 0.25, 0.25, 0.25], ["Sb", "24g", 0, 0.1593, 0.3336]], "relaxed_in": "PBE", "starting_structure": "a measured one from the Crystallography Open Database"}, "notes_on_the_results": {"notes": ["Elastic constants in GPa (atoms relaxed under strains of about 1%): C₁₁ = 182, C₁₂ = 36.3, C₄₄ = 49.7.", "A polycrystal, by Hill's mean: bulk modulus 84.8 GPa, shear modulus 57.9 GPa, Young's modulus 141 GPa, Poisson's ratio 0.22."]}, "run_times": {"this_calculation": ["Our DFT code, PBE relaxation in a fixed cell for the elastic constants, 2 runs (16 atoms, 9×9×9 k-mesh, 4 steps): 1.7 to 1.8 min each on 16 vCPUs (AMD EPYC)."]}}